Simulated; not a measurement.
{"formula": "FePt", "space_group": "P4/mmm", "property": "sound speeds, the Debye temperature, and rough estimates of the thermal conductivity", "method": {"name": "Christoffel's equation for sound, starting from the crystal as relaxed in revTPSS", "program": "VASP 6.6.1", "in_general": "The elastic constants, from strained cells in the ground state's own method, give the speeds and the Debye temperature. Cahill's model gives the conductivity of a glass, and Slack's formula a rough one for the crystal, with no scattering calculated and the anharmonicity guessed from Poisson's ratio. In our test on 51 measured crystals, with r²SCAN's elastic constants, Slack's was typically off by a factor of 2.6, either way. The ground state's own program gives the stresses. Our own scripts fit the elastic constants to them, and apply the published formulas."}, "values": {"longitudinal_sound_speed_of_a_polycrystal_in_km/s": null, "shear_sound_speed_of_a_polycrystal_in_km/s": null, "Debye_mean_of_the_sound_speeds_in_km/s": null, "highest_sound_speed_in_any_direction_in_km/s": null, "lowest_sound_speed_in_any_direction_in_km/s": null, "acoustic_impedance_of_a_polycrystal_in_MRayl": null, "Debye_temperature_from_the_elastic_constants_in_K": null, "least_lattice_thermal_conductivity_at_300_K_by_Cahill's_model_in_W/(m_K)": null, "lattice_thermal_conductivity_at_300_K_by_Slack's_formula_in_W/(m_K)": null}, "structure": {"cell": {"a": 2.692, "c": 3.718}, "sites": [["Fe", "1a", 0, 0, 0], ["Pt", "1d", 0.5, 0.5, 0.5]], "relaxed_in": "revTPSS", "starting_structure": "a measured one from the Crystallography Open Database"}, "notes_on_the_results": {"notes": ["Sound, from the elastic constants by VASP's revTPSS: not settled, since a strained cell's calculation failed."]}, "run_times": {"this_calculation": ["The learned potential PET-OMat, finite-difference Hessian to precondition DFT's relaxation (2 atoms): 1 s on 4 vCPUs (AMD EPYC).", "VASP, revTPSS relaxation in a fixed cell for the elastic constants, unfinished (2 atoms, 19,800 k-points, spin-polarised): 5.0 h on 32 vCPUs (AMD EPYC).", "Together these used 160 vCPU-hours."]}}